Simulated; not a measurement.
{"material": "amorphous SiO₂/largely crystalline HfO₂ with an oxide layer of 75% Sn and 25% W", "family": "dipole layers between amorphous silica and largely crystalline hafnia", "design": {"dopant": "Sn", "codopant": "W", "share": 25}, "added_cations_1e14_per_cm2": {"Sn": 5.44, "W": 1.81}, "method": "Learned potentials made this structure. NEP89 quenched the two films, and PET-MAD relaxed them, and then, with every mass set to 25 u, melted the middle of the stack at 5000 K, held it at 3200 K for 4.5 ps, cooled it to 1400 K in 9 ps and then to 100 K, and relaxed it. r²SCAN at 500 eV (PAW, Γ point, dipole correction) then relaxed it for up to 12 steps, towards 0.12 eV/Å. Atoms tagged 0 stayed where the potentials put them, and those tagged 2 moved as one body. The undoped stacks' and crystalline oxides' values were calculated beforehand in the DFT code, with the same PAW files. A threshold shift is the vacuum step of a blank, which is the same stack with a layer of HfO₂, less this stack's.", "check_against_measurements": "This method missed its check: for six elements, differences between mean shifts were 0.32 V off, where 0.25 was allowed and predicting no change gives 0.44. That supports a large change's direction, and not its size. The other quantities are unchecked. No measured shift was compared for Sn. No measured shift was compared for W.", "limits": "There is no silicon channel, gate metal or fixed charge, and the layer was put at the interface by hand. The potentials have no explicit long-range electrostatics. PET-MAD's energies favour large dipoles more than r²SCAN's do, so it probably exaggerates differences between layers. The slab's free faces can set its gap. The melt's height is fixed by an assumed volume for each oxide, which the added thickness mostly repeats.", "note": "This is one small glass. Its step scatters from glass to glass by 0.6 to 1.2 V, depending on the layer, so only the mean of many is a prediction. A state's shares are as the DFT code divides it among the atoms, and another division would give other shares.", "zero_of_the_shifts": "The blank only adds HfO₂ to HfO₂, which should shift nothing, yet its vacuum step lies 0.26 ± 0.05 V from that of the stack with no layer, for an unknown cause. So the zero of these shifts is unsure by about that much, and those from the blank were mostly more negative than the measured ones. This layer's mean shift is negative from the blank and positive from the stack with no layer, so the calculation doesn't show which way it moves a threshold.", "threshold_shift_of_all_cells_V": {"mean": -0.111, "standard_error": 0.076, "cells": 116, "mean_from_the_stack_with_no_layer": 0.153}, "r2SCAN": {"vacuum_step_hafnia_less_silica_eV": -2.465, "slab_gap_eV": 2.634, "highest_filled_state_shares": {"O": 0.96, "Si": 0.02, "Hf": 0.0, "Sn": 0.02, "W": 0.0}, "lowest_empty_state_shares": {"O": 0.43, "Si": 0.01, "Hf": 0.04, "Sn": 0.08, "W": 0.44}, "threshold_shift_V": 1.043, "largest_force_left_eV_per_angstrom": 0.078, "dopants": {"Sn": {"effective_coordination_number": 5.15, "oxygen_bond_angstrom": 2.04, "share_of_its_oxygens_on_Si": 0.31, "share_of_its_oxygens_on_Hf": 0.5}, "W": {"effective_coordination_number": 4.57, "oxygen_bond_angstrom": 1.848, "share_of_its_oxygens_on_Si": 0.2, "share_of_its_oxygens_on_Hf": 0.6}}, "Si_O_Si_bridges": 42, "oxygens_on_one_Si": 12, "O_O_bonds": 0}, "structure_from_the_learned_potentials": {"cell_angstrom": [10.5, 10.5, 30.0], "elements": "O O Si O O O O O O Si Si O Si Si Si O O O Si O O O Si O O O Si Si O O Si O O O Si O Si O O Si O O O O O Si O Si O Si Si O O Si Si Si O O O O O Si O O O O Si Si O O O O Hf Hf O Hf O O Hf O Hf O O Hf Hf O Hf O Hf O O O O O O Hf O O O O O Hf O Hf O O Hf Hf O O Hf O O O O O O O O O Hf O O O O Hf O O Hf Hf Hf O O Hf O Hf Hf O O O O O Hf O O Sn Sn O O W W O O Sn O O Sn O Sn Sn O O O O O O O O O O", "tags": "10000100011111010100010000011110100100011101110110011100100100010010101011121212111122212122221111112211112121212221212212112212111122222222112211111111111111111111111111", "positions_angstrom": [[5.055, 4.385, 10.299], [2.27, 1.735, 8.574], [4.449, 5.534, 6.376], [8.019, 7.15, 5.383], [8.524, 3.012, 6.608], [9.176, 4.888, 11.151], [5.318, 6.712, 5.635], [0.569, 9.319, 8.824], [6.514, 10.289, 7.874], [2.791, 0.762, 9.781], [1.23, 5.991, 14.701], [5.594, 8.549, 9.687], [4.496, 0.503, 14.988], [0.998, 1.713, 11.992], [6.81, 8.898, 8.691], [8.79, 0.19, 12.107], [5.598, 1.404, 6.011], [8.313, 9.039, 9.327], [6.651, 0.181, 6.276], [6.735, 7.722, 7.581], [9.37, 0.597, 8.027], [3.064, 0.715, 15.699], [8.494, 4.187, 7.72], [1.124, 5.967, 8.499], [9.398, 8.479, 7.074], [2.342, 7.92, 7.352], [1.857, 1.486, 6.986], [9.284, 3.432, 10.438], [2.0, 2.919, 12.511], [5.109, 6.787, 11.459], [7.678, 1.364, 12.025], [7.057, 4.287, 8.421], [1.02, 5.428, 13.147], [2.818, 5.676, 6.282], [5.484, 4.293, 8.766], [3.638, 4.934, 12.556], [4.62, 2.615, 6.508], [8.17, 0.663, 5.839], [8.886, 5.684, 7.304], [4.407, 8.007, 10.668], [4.421, 0.776, 13.393], [2.981, 7.337, 10.122], [1.88, 10.378, 6.754], [2.242, 7.338, 14.554], [10.477, 2.561, 11.082], [1.597, 6.405, 10.012], [4.791, 5.529, 7.971], [2.136, 4.488, 12.221], [4.09, 1.191, 10.644], [1.972, 9.331, 7.987], [1.638, 6.504, 7.032], [7.988, 2.48, 10.846], [0.586, 0.92, 13.338], [5.013, 5.19, 11.7], [9.27, 1.555, 6.704], [6.573, 7.714, 5.961], [10.402, 6.343, 15.482], [0.367, 1.914, 6.427], [4.869, 4.063, 5.776], [6.326, 0.548, 11.623], [4.868, 2.918, 8.11], [9.285, 6.987, 6.422], [3.149, 9.836, 8.979], [6.263, 4.696, 12.546], [9.59, 3.572, 8.748], [6.321, 9.27, 5.489], [4.764, 0.314, 11.85], [9.541, 9.507, 8.33], [1.667, 0.655, 10.947], [3.066, 2.214, 6.189], [1.838, 4.95, 10.715], [0.346, 6.641, 6.031], [4.953, 4.606, 20.51], [8.581, 10.222, 20.069], [4.633, 8.214, 19.652], [3.234, 0.709, 23.079], [6.778, 0.267, 20.832], [8.484, 9.801, 22.601], [5.012, 9.906, 20.433], [6.733, 7.396, 24.614], [3.473, 2.052, 19.178], [10.298, 0.35, 20.904], [10.308, 5.723, 20.918], [6.647, 1.649, 18.326], [10.234, 5.957, 23.091], [3.23, 4.583, 24.564], [8.488, 3.292, 24.187], [7.479, 10.119, 18.131], [4.986, 8.544, 24.185], [5.475, 2.856, 19.636], [1.486, 7.073, 22.798], [4.983, 1.828, 22.794], [4.985, 7.075, 22.796], [3.232, 9.833, 24.547], [4.003, 6.501, 16.758], [1.523, 9.97, 20.409], [8.388, 1.871, 19.364], [8.4, 5.693, 18.535], [2.792, 8.589, 17.015], [0.017, 9.922, 15.746], [10.233, 7.395, 24.613], [3.234, 5.956, 23.091], [3.295, 0.417, 20.949], [1.524, 4.672, 20.418], [4.837, 5.568, 18.772], [4.9, 0.58, 18.774], [6.733, 5.959, 23.088], [1.648, 0.001, 16.817], [10.238, 2.142, 24.607], [3.176, 3.372, 20.632], [8.484, 8.547, 24.186], [10.405, 8.17, 13.168], [8.489, 4.551, 22.608], [1.488, 1.827, 22.789], [1.48, 9.799, 22.6], [0.956, 3.089, 19.226], [6.736, 9.839, 24.557], [1.75, 8.223, 19.681], [4.99, 9.8, 22.601], [10.239, 4.585, 24.565], [3.206, 7.164, 18.73], [3.234, 2.139, 24.614], [6.663, 5.741, 20.97], [6.81, 6.151, 16.251], [4.98, 4.549, 22.608], [4.984, 3.292, 24.189], [8.168, 9.848, 15.059], [6.735, 4.586, 24.559], [1.631, 3.956, 17.177], [8.476, 6.351, 20.296], [8.833, 5.696, 16.589], [3.221, 5.889, 20.86], [8.483, 7.076, 22.796], [10.236, 0.708, 23.081], [6.734, 2.145, 24.61], [1.484, 8.543, 24.185], [6.734, 0.71, 23.082], [3.237, 7.393, 24.617], [10.234, 9.837, 24.556], [8.486, 1.827, 22.794], [1.879, 5.523, 18.548], [5.698, 1.23, 15.811], [1.487, 3.292, 24.187], [1.484, 4.548, 22.606], [6.674, 3.369, 17.324], [5.335, 4.841, 16.978], [7.108, 2.652, 15.291], [4.21, 9.27, 11.699], [7.515, 2.035, 13.491], [8.772, 9.717, 16.75], [3.8, 7.739, 15.404], [0.988, 1.972, 16.837], [8.861, 7.993, 16.978], [6.743, 5.595, 14.206], [3.529, 3.296, 17.616], [8.596, 8.286, 20.069], [9.668, 6.55, 12.189], [8.229, 4.354, 15.074], [9.783, 9.939, 13.629], [9.841, 2.226, 18.006], [0.366, 7.137, 10.73], [2.059, 4.856, 15.484], [4.656, 9.34, 15.15], [4.971, 6.865, 14.403], [10.016, 10.464, 18.177], [2.133, 0.478, 18.751], [8.117, 6.762, 13.393], [10.036, 4.104, 17.186], [5.5, 4.093, 15.106], [8.336, 1.561, 16.67]]}, "structure_after_r2SCAN": {"cell_angstrom": [10.5, 10.5, 30.0], "elements": "O O Si O O O O O O Si Si O Si Si Si O O O Si O O O Si O O O Si Si O O Si O O O Si O Si O O Si O O O O O Si O Si O Si Si O O Si Si Si O O O O O Si O O O O Si Si O O O O Hf Hf O Hf O O Hf O Hf O O Hf Hf O Hf O Hf O O O O O O Hf O O O O O Hf O Hf O O Hf Hf O O Hf O O O O O O O O O Hf O O O O Hf O O Hf Hf Hf O O Hf O Hf Hf O O O O O Hf O O Sn Sn O O W W O O Sn O O Sn O Sn Sn O O O O O O O O O O", "tags": "10000100011111010100010000011110100100011101110110011100100100010010101011121212111122212122221111112211112121212221212212112212111122222222112211111111111111111111111111", "positions_angstrom": [[5.049, 4.35, 10.288], [2.27, 1.735, 8.574], [4.449, 5.534, 6.376], [8.019, 7.15, 5.383], [8.524, 3.012, 6.608], [9.28, 4.823, 11.165], [5.318, 6.712, 5.635], [0.569, 9.319, 8.824], [6.514, 10.289, 7.874], [2.865, 0.763, 9.755], [1.649, 5.928, 14.544], [5.603, 8.555, 9.674], [4.965, 0.347, 14.864], [1.124, 1.728, 11.935], [6.81, 8.898, 8.691], [9.027, -0.016, 11.806], [5.598, 1.404, 6.011], [8.314, 9.03, 9.319], [6.651, 0.181, 6.276], [6.735, 7.722, 7.581], [9.37, 0.597, 8.027], [3.545, 0.528, 15.596], [8.494, 4.187, 7.72], [1.124, 5.967, 8.499], [9.398, 8.479, 7.074], [2.342, 7.92, 7.352], [1.857, 1.486, 6.986], [9.382, 3.395, 10.403], [2.192, 2.871, 12.433], [5.208, 6.766, 11.435], [7.89, 1.148, 11.796], [7.057, 4.287, 8.421], [1.251, 5.369, 13.035], [2.818, 5.676, 6.282], [5.484, 4.293, 8.766], [3.834, 4.872, 12.564], [4.62, 2.615, 6.508], [8.17, 0.663, 5.839], [8.886, 5.684, 7.304], [4.47, 7.976, 10.664], [4.818, 0.74, 13.304], [3.075, 7.318, 10.085], [1.88, 10.378, 6.754], [2.672, 7.239, 14.345], [10.627, 2.584, 11.027], [1.728, 6.365, 9.962], [4.791, 5.529, 7.971], [2.358, 4.428, 12.125], [4.203, 1.148, 10.599], [1.972, 9.331, 7.987], [1.638, 6.504, 7.032], [8.137, 2.363, 10.727], [0.641, 0.982, 13.287], [5.166, 5.171, 11.663], [9.27, 1.555, 6.704], [6.573, 7.714, 5.961], [10.867, 6.26, 15.397], [0.367, 1.914, 6.427], [4.869, 4.063, 5.776], [6.516, 0.369, 11.391], [4.868, 2.918, 8.11], [9.285, 6.987, 6.422], [3.149, 9.836, 8.979], [6.51, 4.669, 12.34], [9.59, 3.572, 8.748], [6.321, 9.27, 5.489], [4.954, 0.247, 11.74], [9.541, 9.507, 8.33], [1.772, 0.623, 10.946], [3.066, 2.214, 6.189], [2.055, 4.908, 10.629], [0.346, 6.641, 6.031], [5.542, 4.358, 20.224], [9.172, 10.003, 19.781], [5.218, 7.991, 19.353], [3.851, 0.448, 22.781], [7.367, 0.038, 20.554], [9.101, 9.539, 22.302], [5.608, 9.678, 20.126], [7.35, 7.134, 24.316], [4.027, 1.82, 18.856], [10.895, 0.114, 20.626], [10.909, 5.502, 20.642], [7.178, 1.424, 18.019], [10.85, 5.695, 22.792], [3.847, 4.321, 24.266], [9.104, 3.03, 23.889], [7.978, 9.904, 17.888], [5.602, 8.282, 23.887], [6.019, 2.62, 19.329], [2.102, 6.811, 22.5], [5.599, 1.566, 22.496], [5.601, 6.813, 22.498], [3.849, 9.572, 24.249], [4.48, 6.331, 16.537], [2.118, 9.734, 20.144], [8.926, 1.657, 19.077], [8.993, 5.467, 18.288], [3.256, 8.408, 16.787], [0.434, 9.725, 15.505], [10.849, 7.133, 24.315], [3.851, 5.694, 22.793], [3.9, 0.181, 20.655], [2.092, 4.43, 20.126], [5.354, 5.334, 18.52], [5.445, 0.348, 18.483], [7.35, 5.698, 22.79], [2.066, -0.219, 16.596], [10.855, 1.881, 24.309], [3.744, 3.135, 20.306], [9.101, 8.285, 23.887], [10.713, 8.073, 13.084], [9.106, 4.29, 22.31], [2.105, 1.565, 22.49], [2.096, 9.537, 22.302], [1.447, 2.906, 18.932], [7.353, 9.577, 24.259], [2.307, 7.984, 19.44], [5.606, 9.538, 22.303], [10.856, 4.323, 24.267], [3.765, 6.926, 18.501], [3.851, 1.878, 24.316], [7.259, 5.494, 20.676], [7.217, 5.902, 16.077], [5.596, 4.287, 22.31], [5.6, 3.03, 23.891], [8.534, 9.672, 14.824], [7.351, 4.324, 24.261], [2.11, 3.775, 16.888], [9.076, 6.137, 20.037], [9.258, 5.504, 16.333], [3.809, 5.647, 20.581], [9.099, 6.814, 22.498], [10.853, 0.446, 22.783], [7.351, 1.884, 24.312], [2.101, 8.281, 23.887], [7.351, 0.448, 22.784], [3.853, 7.131, 24.318], [10.85, 9.575, 24.258], [9.102, 1.565, 22.496], [2.429, 5.294, 18.278], [6.182, 1.046, 15.702], [2.104, 3.03, 23.888], [2.101, 4.286, 22.307], [7.2, 3.191, 17.068], [5.748, 4.577, 16.729], [7.574, 2.467, 15.066], [4.292, 9.238, 11.702], [7.814, 1.735, 13.302], [9.23, 9.51, 16.478], [4.24, 7.606, 15.209], [1.473, 1.767, 16.572], [9.246, 7.787, 16.712], [7.099, 5.411, 14.032], [4.042, 3.106, 17.301], [9.192, 8.066, 19.786], [9.921, 6.445, 12.152], [8.662, 4.164, 14.778], [10.045, 9.843, 13.368], [10.336, 2.049, 17.714], [0.497, 7.09, 10.674], [2.502, 4.752, 15.24], [5.144, 9.186, 14.955], [5.382, 6.692, 14.218], [10.518, 10.223, 17.919], [2.646, 0.28, 18.494], [8.447, 6.689, 13.411], [10.519, 3.897, 16.856], [5.92, 3.844, 14.869], [8.842, 1.357, 16.395]]}, "run_times": ["melt and quench of 2 cells with the learned potential PET-MAD, 64 runs (170 atoms): 2,104 to 5,144 s each on 4 vCPUs (AMD EPYC, Intel Xeon).", "r²SCAN relaxation, 128 runs (170 atoms): 124 to 938 s each on 16 vCPUs (AMD EPYC, Intel Xeon).", "HSE06 single point, 3 runs (170 atoms): 432 to 1,078 s each on 16 vCPUs (AMD EPYC, Intel Xeon)."]}